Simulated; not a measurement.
{"formula": "Ti4Nb4Al", "space_group": "Fmmm", "property": "magnetic ordering temperature, exchange couplings and magnons", "method": {"name": "r²SCAN linear response, with a classical Monte Carlo", "program": "The DFT code and UppASD 6.0.2"}, "notes": ["The spins are turned slightly, with all the electrons free to relax, and the energy is mapped on E = −Σ J e·e over pairs of unit vectors, so a positive J favours parallel spins.", "The Curie–Weiss temperature is much rougher than an ordering temperature, and can have the wrong sign where couplings compete.", "A coupling's neighbours are the number of such pairs that an atom of its first site has, on average.", "An element's sites are numbered as they come in the structure.", "The remaining notes are on the crystal's structure and ground state.", "r²SCAN can give a metal moments that are too large, or that the real one lacks, and can choose the wrong order."], "caution": "Some of these results are doubtful; see the notes after them.", "structure": {"cell": {"a": 4.585, "b": 9.699, "c": 14.239}, "sites": [["Ti", "8h", 0, 0.3293, 0], ["Ti", "8i", 0, 0, 0.3302], ["Nb", "16m", 0, 0.1686, 0.1652], ["Al", "4a", 0, 0, 0]], "relaxed_in": "r²SCAN", "starting_structure": "a calculated one from the Alexandria database"}, "values": {"neel_temperature_K": 403, "mean_field_temperature_K": 528, "curie_weiss_temperature_K": 268, "model_keeps_the_order": true, "magnon_bandwidth_meV": 349, "fastest_magnon_speed_km_per_s": 41, "slowest_magnon_speed_km_per_s": 30, "mean_spins_with_what_they_induce_μB": {"Ti1": 0.89, "Ti2": 1.34}, "chief_couplings": [{"pair": "Ti1–Ti1", "distance_Å": 2.76, "neighbours": 2, "spins": "parallel", "J_meV": 15.3}, {"pair": "Ti1–Ti1", "distance_Å": 3.31, "neighbours": 1, "spins": "parallel", "J_meV": -3.1}, {"pair": "Ti1–Ti1", "distance_Å": 5.66, "neighbours": 2, "spins": "parallel", "J_meV": -8.0}, {"pair": "Ti1–Ti2", "distance_Å": 2.93, "neighbours": 2, "spins": "parallel", "J_meV": 23.2}, {"pair": "Ti1–Ti2", "distance_Å": 4.62, "neighbours": 4, "spins": "parallel", "J_meV": 7.0}, {"pair": "Ti2–Ti2", "distance_Å": 3.24, "neighbours": 2, "spins": "opposed", "J_meV": -23.3}, {"pair": "Ti2–Ti2", "distance_Å": 4.58, "neighbours": 2, "spins": "parallel", "J_meV": 14.6}, {"pair": "Ti2–Ti2", "distance_Å": 5.36, "neighbours": 2, "spins": "opposed", "J_meV": 6.2}, {"pair": "Ti2–Ti2", "distance_Å": 5.36, "neighbours": 4, "spins": "parallel", "J_meV": -2.5}]}, "ground_state": {"method": "r²SCAN", "program": "dft", "energy_above_hull_meV_per_atom": 84, "magnetic_order": "antiferromagnetic"}, "notes_on_the_results": {"notes": ["With all its spins parallel, the crystal lies 7.4 meV per spin above this order in r²SCAN, which is far less than in the model. So its spins don't follow the model, and none of these values can be relied on.", "In this calculation it is a metal.", "All of one atom's couplings add up to: Ti1 +105, Ti2 +159 meV. In such a sum each counts as positive where it favours this order. The model fades them out between 12 and 24 Å, and each sum is of the faded ones, though the chief couplings are given whole. In the model, parallel spins lie 23 meV per spin above this order, with the structure held.", "In the model this order is stable against every small turn, so no spiral, canting or other order lies lower.", "Pairs with the small moments of Ti1 carry 66% of the couplings. Such moments change their size as they turn, which the model leaves out, so the temperatures are rough. Couplings that oppose this order cancel 33% of those that favour it. The Monte Carlo's figure is sensitive to errors in that share.", "The magnons are from linear spin-wave theory without anisotropy. The higher magnons would be broadened by the electrons' spin flips.", "The response is on a k-mesh of 324 points, with a smearing of 0.1 eV.", "A metal's distant couplings converge slowly. In our test on 142 metals of up to 16 atoms, by the force theorem, a k-mesh 1.5 times as fine, with the couplings faded out by 36 Å, changed the mean-field temperature by a median 1%. It changed those stiffnesses and magnon speeds that we would give as values by a median 3%, and one in ten by over 14%, and it reversed the order's stability against small turns in 9 of the metals."]}, "run_times": {"this_property": ["r²SCAN single point (18 atoms, 48 k-points, spin-polarised, light settings): 21 s on 4 vCPUs (Intel Xeon).", "r²SCAN single point with exchange couplings (18 atoms, 324 k-points, spin-polarised): 40 min on 16 vCPUs (Intel Xeon).", "UppASD, classical Heisenberg Monte Carlo temperature scan with the model's ground state and spin waves (8 spins and 5,838 couplings per cell, supercells of some thousands of spins): 9.5 min on 4 vCPUs (Intel Xeon).", "Together these used 11 vCPU-hours."]}}